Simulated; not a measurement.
{"formula": "NH4LiPO3F", "space_group": "P2_1/c", "property": "lattice thermal conductivity", "of": {"temperature_K": 600}, "method": {"name": "the phonons' Boltzmann equation with three-phonon, four-phonon and isotope scattering, and wave-like tunnelling between branches, on forces from r²SCAN+rVV10", "program": "The DFT code, phono3py 4.13 and FourPhonon 1.3, with our own scripts for the force constants", "known_error": "In our tests near 300 K, some in PBEsol, crystals that were too anharmonic for this method or had imaginary modes came out at 0.3 to 4 times the measured value."}, "notes": ["An element's sites are numbered in the order in which the structure lists them.", "Wavevectors q are in the reciprocal axes of the conventional cell.", "The remaining notes are on the crystal's structure and ground state.", "The gap in r²SCAN+rVV10 is typically 20 to 30% too narrow, by our tests."], "caution": "Some of these results are doubtful; see the notes after them.", "structure": {"cell": {"a": 5.47, "b": 4.935, "c": 14.084, "beta": 91.36}, "sites": [["Li", "4e", 0.1835, 0.0601, 0.2459], ["P", "4e", 0.297, 0.5653, 0.1429], ["O", "4e", 0.1269, 0.0714, 0.7106], ["O", "4e", 0.2409, 0.6365, 0.6257], ["O", "4e", 0.4335, 0.012, 0.3397], ["N", "4e", 0.24, 0.5439, 0.4225], ["H", "4e", 0.0602, -0.0053, 0.9029], ["H", "4e", 0.2548, -0.0601, 0.9955], ["H", "4e", 0.3025, 0.7209, 0.3912], ["H", "4e", 0.3407, 0.1172, 0.8991], ["F", "4e", 0.2396, 0.0733, 0.5424]], "relaxed_in": "r²SCAN+rVV10", "starting_structure": "a measured one from the Crystallography Open Database"}, "values": {"conductivity_W_per_m_K": null}, "ground_state": {"method": "r²SCAN+rVV10", "program": "dft", "energy_above_hull_meV_per_atom": 0, "magnetic_order": "none"}, "notes_on_the_results": {"notes": ["The conductivity isn't settled, since at 600 K the calculated widths of its phonons are on average 63.6% of their frequencies, counting none as over 100%, and we trust this perturbation theory only up to 8%. Without four-phonon scattering, whose calculated rates are unsure once they are so high, the mean width would be 15.9%. The fitted force constants give no imaginary phonon.", "Much of the heat would pass by tunnelling between modes, which this method overestimates in a crystal of weakly bound layers, chains or molecules. The solution itself came to 2.39 W/(m K), as a mean over directions. That and the figures below may be far off, and count as no values. In our tests, crystals that were too anharmonic mostly came out at 0.4 to 0.9 times their measured conductivities, but CuI at 4 times. The force constants were fitted to the forces in 70 randomly displaced supercells, with Born charges found by perturbation theory with r²SCAN.", "By direction, the solution came to 2.48 W/(m K) along a, 2.59 along b and 2.10 along c, and its principal values are 2.06, 2.52 and 2.59. The lowest lies 17° from the normal to a and b. The lowest isn't settled, since much of it is tunnelling between modes, which this method overestimates across weakly bound layers or chains.", "The heat capacity is 3.35 MJ/(m³ K). In displacements as large as classical thermal motion's, the cubic forces are 22% of the harmonic ones. The strongest bonds set that figure, which says little of a loosely held atom. Over all the modes, most of which carry little heat, the phonons' widths are on average 63.6% of their frequencies, and would be 15.9% without four-phonon scattering. Four-phonon collisions make 70% of the scattering of those that carry the heat.", "Half of the heat is carried by phonons below 93 cm⁻¹, and nine tenths below 1176, in a spectrum that reaches 3379 and whose widest gap runs from 1768 to 3071. Half is carried by free paths of over 0.29 nm, in modes that hold 1.1% of the heat capacity. Half is carried by phonons that are faster than 2.0 km/s, and half by those that live longer than 0.14 ps. These medians follow whichever modes still carry the heat, so more scattering can raise them.", "By frequency, in steps of 200 cm⁻¹ from zero, the shares of the heat are 65, 6, 6, 7, 0 and 11%, with 4% above 1200. By branch, counted from the lowest at each wavevector, the first 6 carry 12, 16, 7, 5, 8 and 2%, and the other 126 together 50%.", "These are the 8 modes with the largest shares of the heat on this mesh of 105 wavevectors, each with its number of equivalent wavevectors, its frequency, speed and lifetime, and their joint share: branch 1 at q = (0, 0, 1/3), ×2, 23 cm⁻¹, 2.9 km/s, 0.86 ps, 4.0%; branch 2 at q = (0, 0, 1/3), ×2, 26 cm⁻¹, 3.2 km/s, 0.70 ps, 4.0%; branch 2 at q = (0, 1/7, 1/3), ×4, 36 cm⁻¹, 2.7 km/s, 0.39 ps, 3.3%; branch 5 at q = (1/5, 0, 0), ×2, 76 cm⁻¹, 4.5 km/s, 0.16 ps, 2.9%; branch 1 at q = (1/5, 0, 0), ×2, 32 cm⁻¹, 2.5 km/s, 0.45 ps, 2.6%; branch 2 at q = (1/5, 0, 0), ×2, 35 cm⁻¹, 2.6 km/s, 0.38 ps, 2.5%; branch 2 at q = (1/5, 0, 1/3), ×2, 37 cm⁻¹, 2.1 km/s, 0.77 ps, 2.5%; branch 3 at q = (0, 0, 1/3), ×2, 41 cm⁻¹, 4.8 km/s, 0.17 ps, 2.2%. The modes nearest Γ also stand for the longer waves that the mesh misses, so their shares, and those of the lowest frequencies, depend on the mesh. The four-phonon rates are sampled at random, so the lifetime and share of a mode that is scattered mostly that way can be far off.", "It would be 10% higher without four-phonon scattering, the same with one isotope of each element, and the same by relaxation times. Tunnelling between modes gives 98% of it, or 2.3 W/(m K), which is left out of the shares of the heat above. In grains of 100 nm, whose walls scatter every phonon, it is 2.39 W/(m K), or 100% as much. That includes 2.3 W/(m K) of tunnelling, which was calculated again with the walls' scattering added to the modes' widths. Of the heat in those grains, tunnelling aside, half is carried below 94 cm⁻¹ and nine tenths below 1176, and the lowest three branches carry 35%. Tunnelling isn't calculated again for the mean values without four-phonon scattering and with one isotope of each element, but is held at 2.3 W/(m K).", "By the fitted force constants, the lowest optical mode at Γ is 54 cm⁻¹, moving the atoms mostly along a, with 45% of its kinetic energy on O (19% on O1 and 16% on O3), 27% on P and 13% on F; and the lowest mode of the waves that double the cell, at q = (0, 0, 1/2), is 33 cm⁻¹, moving the atoms mostly along a, with 41% of its kinetic energy on O (14% on O3 and 14% on O1), 26% on P, 15% on F and 10% on N. Under 40 cm⁻¹ the fit can be off by tens of cm⁻¹, and can hide a weak instability. A mode can be low because its atoms are heavy, so these shares needn't show which atom is held most loosely.", "At 600 K its phonons are strongly damped. Heat then also shifts their frequencies, which is left out, and can change the value by a third or more. The widths and the four-phonon share may be too high, and the conductivity too low, since the crystal has stiff bonds, with phonons up to 3379 cm⁻¹, and where such bonds swing, as in a molecular ion, this method can overstate four-phonon scattering. Hydrogen's zero-point motion is large, and its effect on the force constants is left out. In our test, r²SCAN gave LiH 1.5 times its measured conductivity, and NaH 3 times a pressed pellet's.", "In its harmonic spectrum, by frozen waves, a mode at Γ or on the zone's boundary is too soft, beside the calculation's noise, to be sure of its frequency or that it's real."]}, "run_times": {"this_property": ["Drawing of randomly displaced supercells: 6 s on 4 vCPUs (AMD EPYC).", "r²SCAN+rVV10 single point, 74 runs: from 5 s (132 atoms, 4 k-points) to 65 s (220 atoms, 2×2×2 k-mesh) on 16 vCPUs, summing to 18 min.", "r²SCAN DFPT permittivity and Born charges with their ground state (44 atoms, 32 k-points, further k-points of its own for the field's response): 27 s on 16 vCPUs (AMD EPYC).", "phono3py and FourPhonon, phonon Boltzmann transport with three-phonon scattering and randomly sampled four-phonon processes, after a fit of force constants to given forces (44 atoms, 105 three-phonon q-points): 20 min on 16 vCPUs (AMD EPYC).", "Together these used 10 vCPU-hours."]}}